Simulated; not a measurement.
{"material": "amorphous SiO₂/largely crystalline HfO₂ with an oxide layer of 75% La and 25% Dy", "family": "dipole layers between amorphous silica and largely crystalline hafnia", "design": {"dopant": "La", "codopant": "Dy", "share": 25}, "added_cations_1e14_per_cm2": {"Dy": 1.81, "La": 5.44}, "method": "Learned potentials made this structure. NEP89 quenched the two films, and PET-MAD relaxed them, and then, with every mass set to 25 u, melted the middle of the stack at 5000 K, held it at 3200 K for 4.5 ps, cooled it to 1400 K in 9 ps and then to 100 K, and relaxed it. r²SCAN in our DFT code at 500 eV (PAW, Γ point, dipole correction) then relaxed it for up to 12 steps, towards 0.12 eV/Å. Atoms tagged 0 stayed where the potentials put them, and those tagged 2 moved as one body. The undoped stacks' and crystalline oxides' values were calculated beforehand in our DFT code, with the same PAW files. A threshold shift is the vacuum step of a blank, which is the same stack with a layer of HfO₂, less this stack's. The learned potential is poor for open 4f shells, so it melted Y in place of Dy, and only the DFT relaxation tells the two apart. There Dy is trivalent, with its 4f electrons held in the core, so their levels are left out of the gap.", "check_against_measurements": "This method missed its check: for six elements, differences between mean shifts were 0.32 V off, where 0.25 was allowed and predicting no change gives 0.44. That supports a large change's direction, and not its size. The other quantities are unchecked. Measured with Dy alone, in other stacks: about −0.25 V from a 1 nm cap, of which an unknown share reached the interface (Van Elshocht et al., Journal of Vacuum Science and Technology B 27, 209, 2009).", "limits": "There is no silicon channel, gate metal or fixed charge, and the layer was put at the interface by hand. The potentials have no explicit long-range electrostatics. PET-MAD's energies favour large dipoles more than r²SCAN's do, so it probably exaggerates differences between layers. The slab's free faces can set its gap. The melt's height is fixed by an assumed volume for each oxide, which the added thickness mostly repeats.", "note": "This is one small glass. Its step scatters from glass to glass by 0.6 to 1.2 V, depending on the layer, so only the mean of many is a prediction. A state's shares are as our DFT code divides it among the atoms, and another division would give other shares.", "caution": "Some of these results are doubtful; see the notes after them.", "zero_of_the_shifts": "The blank only adds HfO₂ to HfO₂, which should shift nothing, yet its vacuum step lies 0.26 ± 0.05 V from that of the stack with no layer, for an unknown cause. So the zero of these shifts is unsure by about that much, and those from the blank were mostly more negative than the measured ones.", "threshold_shift_of_all_cells_V": {"mean": -0.62, "standard_error": 0.06, "cells": 127, "mean_from_the_stack_with_no_layer": -0.359}, "r2SCAN": {"vacuum_step_hafnia_less_silica_eV": -1.076, "slab_gap_eV": 4.114, "highest_filled_state_shares": {"O": 0.92, "Si": 0.01, "Hf": 0.01, "Dy": 0.03, "La": 0.04}, "lowest_empty_state_shares": {"O": 0.49, "Si": 0.0, "Hf": 0.48, "Dy": 0.0, "La": 0.02}, "threshold_shift_V": -0.848, "largest_force_left_eV_per_angstrom": 1.854, "dopants": {"Dy": {"effective_coordination_number": 7.17, "oxygen_bond_angstrom": 2.395, "share_of_its_oxygens_on_Si": 0.13, "share_of_its_oxygens_on_Hf": 0.73}, "La": {"effective_coordination_number": 5.61, "oxygen_bond_angstrom": 2.446, "share_of_its_oxygens_on_Si": 0.45, "share_of_its_oxygens_on_Hf": 0.55}}, "Si_O_Si_bridges": 44, "oxygens_on_one_Si": 9, "O_O_bonds": 0}, "structure_from_the_learned_potentials": {"cell_angstrom": [10.5, 10.5, 30.0], "elements": "O O O O O Si O Si O O O O Si O Si O Si O Si O O O O Si O Si Si Si O Si O O O Si O Si Si O Si Si O O Si O O Si O Si O O O O O O O Si Si O O O O Si O O O O O O Si O O Si O O O O Hf O Hf Hf Hf Hf O O O O O O O Hf O O O O O O Hf O Hf Hf O O O O O O Hf O O O O Hf O Hf O O O Hf O Hf O O O O Hf O O O O O Hf Hf Hf O O Hf Hf O O Hf O Hf Hf Hf O Dy O O O O La O O La La La O O Dy O O La La O", "tags": "11101000101010011001111111101001000111111101001000110011101000000100001011211122222121222121112122121111212211212121222222112212221211111211211211111111111111111111", "positions_angstrom": [[3.962, 2.02, 10.286], [2.468, 7.701, 10.126], [8.815, 5.738, 12.393], [7.817, 4.798, 8.246], [0.878, 6.442, 11.806], [1.522, 1.25, 6.495], [5.402, 3.393, 7.989], [4.64, 0.647, 6.626], [1.724, 9.955, 16.213], [2.52, 8.545, 5.675], [4.123, 4.807, 9.976], [1.077, 5.396, 6.975], [4.373, 0.561, 9.667], [9.558, 6.74, 8.207], [8.636, 4.002, 7.089], [9.385, 1.113, 9.653], [2.255, 7.329, 11.687], [3.071, 0.876, 6.381], [10.462, 2.067, 8.848], [2.295, 8.482, 12.755], [3.632, 6.393, 12.058], [7.618, 6.592, 10.213], [2.237, 1.953, 12.242], [10.233, 5.316, 11.637], [5.164, 1.709, 12.501], [9.929, 3.065, 15.489], [3.804, 2.339, 11.88], [1.106, 8.886, 6.392], [0.387, 3.989, 12.305], [4.436, 5.568, 5.994], [0.708, 10.421, 5.932], [0.81, 2.765, 10.072], [4.964, 9.688, 5.992], [10.241, 6.297, 6.787], [1.336, 2.779, 5.889], [6.123, 0.45, 12.041], [4.454, 5.119, 11.483], [6.012, 10.016, 13.38], [4.898, 10.02, 14.641], [9.236, 0.434, 11.18], [6.888, 7.336, 12.911], [9.72, 5.061, 10.125], [2.011, 4.146, 6.522], [10.215, 1.447, 12.138], [1.316, 8.785, 8.019], [4.153, 4.334, 8.473], [3.89, 3.883, 12.355], [5.995, 3.208, 6.464], [0.04, 7.7, 6.009], [4.352, 5.691, 7.614], [0.463, 1.811, 15.155], [10.403, 4.639, 15.395], [7.597, 3.036, 6.359], [9.241, 5.176, 6.12], [3.019, 10.19, 9.618], [0.789, 2.56, 11.666], [7.337, 6.297, 11.798], [9.753, 3.099, 7.83], [9.725, 9.495, 11.486], [5.626, 4.54, 5.6], [3.855, 8.33, 7.914], [4.02, 8.399, 6.284], [4.667, 7.1, 5.548], [5.421, 1.825, 5.86], [1.115, 1.322, 8.04], [5.439, 10.371, 10.689], [2.792, 3.655, 7.875], [5.012, 0.698, 8.21], [2.661, 8.774, 8.936], [3.067, 4.83, 5.48], [6.037, 5.24, 11.821], [8.626, 5.834, 9.175], [2.239, 0.406, 20.939], [10.225, 8.358, 20.228], [2.277, 2.066, 24.519], [3.882, 7.394, 17.684], [4.094, 6.77, 19.628], [5.318, 8.526, 19.938], [7.527, 8.463, 24.092], [2.275, 5.877, 22.997], [0.526, 8.464, 24.095], [0.527, 3.213, 24.094], [7.527, 6.99, 22.704], [9.042, 0.371, 20.758], [0.526, 9.715, 22.51], [0.763, 4.648, 19.092], [0.527, 1.742, 22.704], [5.778, 7.318, 24.518], [0.527, 4.465, 22.512], [6.503, 4.739, 16.932], [9.274, 9.757, 24.465], [3.699, 4.607, 19.326], [9.973, 2.998, 17.17], [9.257, 0.462, 17.101], [9.276, 2.066, 24.518], [0.673, 9.802, 18.412], [4.027, 8.463, 24.095], [7.526, 1.741, 22.704], [2.317, 8.683, 17.744], [5.776, 5.877, 22.996], [6.478, 2.732, 17.268], [3.796, 2.12, 19.859], [6.703, 3.611, 19.929], [5.964, 6.009, 18.354], [2.276, 7.317, 24.52], [7.781, 7.684, 19.454], [5.775, 0.628, 22.994], [9.276, 7.316, 24.52], [5.796, 0.418, 20.878], [2.739, 8.514, 19.782], [4.024, 4.463, 22.513], [0.612, 6.576, 20.175], [7.526, 9.714, 22.508], [4.856, 3.664, 20.594], [4.024, 9.713, 22.511], [9.759, 9.404, 14.492], [2.274, 9.758, 24.468], [2.276, 0.628, 22.995], [0.527, 6.991, 22.705], [9.276, 0.628, 22.993], [5.776, 2.067, 24.519], [5.776, 4.509, 24.47], [2.42, 6.172, 20.886], [9.304, 5.782, 20.796], [7.526, 3.213, 24.095], [4.027, 1.741, 22.705], [3.894, 10.198, 18.111], [4.026, 6.99, 22.708], [7.524, 4.464, 22.511], [2.273, 4.508, 24.471], [7.471, 5.671, 19.877], [9.277, 5.878, 22.996], [7.182, 9.387, 20.429], [7.604, 8.718, 16.224], [0.564, 1.674, 19.252], [0.416, 10.222, 20.383], [3.984, 10.241, 20.156], [9.276, 4.506, 24.468], [1.022, 6.997, 18.186], [0.691, 1.009, 17.147], [5.777, 9.759, 24.468], [2.033, 3.069, 19.181], [10.246, 5.228, 17.364], [4.026, 3.213, 24.096], [4.8, 4.439, 15.87], [9.134, 8.717, 17.852], [5.603, 5.807, 20.873], [7.004, 5.891, 15.394], [4.69, 8.503, 15.187], [8.386, 4.875, 18.158], [8.801, 7.311, 14.563], [3.64, 0.474, 14.424], [7.684, 0.784, 11.786], [1.251, 10.27, 13.757], [4.399, 2.113, 16.39], [5.06, 6.36, 14.411], [9.537, 6.926, 16.664], [2.275, 2.465, 17.364], [5.753, 8.865, 17.382], [8.492, 2.702, 14.91], [7.27, 10.197, 18.646], [8.209, 2.043, 18.742], [8.122, 0.385, 15.017], [5.758, 0.221, 15.868]]}, "structure_after_r2SCAN": {"cell_angstrom": [10.5, 10.5, 30.0], "elements": "O O O O O Si O Si O O O O Si O Si O Si O Si O O O O Si O Si Si Si O Si O O O Si O Si Si O Si Si O O Si O O Si O Si O O O O O O O Si Si O O O O Si O O O O O O Si O O Si O O O O Hf O Hf Hf Hf Hf O O O O O O O Hf O O O O O O Hf O Hf Hf O O O O O O Hf O O O O Hf O Hf O O O Hf O Hf O O O O Hf O O O O O Hf Hf Hf O O Hf Hf O O Hf O Hf Hf Hf O Dy O O O O La O O La La La O O Dy O O La La O", "tags": "11101000101010011001111111101001000111111101001000110011101000000100001011211122222121222121112122121111212211212121222222112212221211111211211211111111111111111111", "positions_angstrom": [[3.852, 1.992, 10.365], [2.399, 7.736, 10.137], [8.693, 6.097, 12.362], [7.817, 4.798, 8.246], [0.785, 6.614, 11.856], [1.522, 1.25, 6.495], [5.402, 3.393, 7.989], [4.64, 0.647, 6.626], [2.058, 11.171, 15.865], [2.52, 8.545, 5.675], [4.127, 4.781, 9.993], [1.077, 5.396, 6.975], [4.364, 0.611, 9.677], [9.558, 6.74, 8.207], [8.636, 4.002, 7.089], [9.533, 0.961, 9.594], [2.204, 7.413, 11.718], [3.071, 0.876, 6.381], [10.462, 2.067, 8.848], [2.348, 8.609, 12.756], [3.549, 6.432, 12.029], [7.536, 6.642, 10.066], [2.194, 2.176, 12.19], [10.112, 5.514, 11.718], [5.591, 2.2, 12.15], [10.266, 4.153, 14.933], [3.878, 2.364, 11.999], [1.106, 8.886, 6.392], [0.245, 4.123, 12.296], [4.436, 5.568, 5.994], [0.708, 10.421, 5.932], [0.736, 2.892, 10.022], [4.964, 9.688, 5.992], [10.241, 6.297, 6.787], [1.336, 2.779, 5.889], [6.33, 0.794, 11.816], [4.417, 5.141, 11.518], [6.304, 10.48, 13.238], [5.08, 10.852, 14.344], [9.306, 0.488, 11.155], [6.653, 7.813, 12.405], [9.672, 5.146, 10.201], [2.011, 4.146, 6.522], [10.318, 1.485, 12.047], [1.316, 8.785, 8.019], [4.153, 4.334, 8.473], [3.857, 3.942, 12.418], [5.995, 3.208, 6.464], [0.04, 7.7, 6.009], [4.352, 5.691, 7.614], [0.737, 2.824, 14.754], [10.899, 5.659, 14.857], [7.597, 3.036, 6.359], [9.241, 5.176, 6.12], [3.053, 10.167, 9.638], [0.772, 2.747, 11.618], [7.214, 6.515, 11.662], [9.753, 3.099, 7.83], [9.512, 9.536, 11.651], [5.626, 4.54, 5.6], [3.855, 8.33, 7.914], [4.02, 8.399, 6.284], [4.667, 7.1, 5.548], [5.421, 1.825, 5.86], [1.115, 1.322, 8.04], [5.533, 10.514, 10.65], [2.792, 3.655, 7.875], [5.012, 0.698, 8.21], [2.661, 8.774, 8.936], [3.067, 4.83, 5.48], [5.984, 5.406, 11.843], [8.626, 5.834, 9.175], [2.465, 1.814, 20.486], [10.336, 9.726, 19.831], [2.474, 3.37, 24.081], [3.926, 8.471, 17.53], [4.226, 8.056, 19.443], [5.567, 9.774, 19.624], [7.724, 9.767, 23.654], [2.472, 7.181, 22.559], [0.723, 9.768, 23.657], [0.724, 4.517, 23.656], [7.724, 8.294, 22.266], [9.224, 1.692, 20.329], [0.723, 11.019, 22.072], [1.043, 5.992, 18.49], [0.724, 3.046, 22.266], [5.975, 8.622, 24.08], [0.724, 5.769, 22.074], [6.691, 5.891, 16.546], [9.471, 11.061, 24.028], [3.878, 5.878, 19.069], [10.163, 4.17, 16.64], [9.496, 1.628, 16.776], [9.472, 3.37, 24.08], [1.007, 11.136, 18.056], [4.224, 9.767, 23.657], [7.722, 3.045, 22.266], [2.585, 9.958, 17.441], [5.973, 7.181, 22.558], [6.871, 3.826, 16.748], [4.123, 3.368, 19.252], [6.865, 4.96, 19.322], [6.208, 7.353, 17.84], [2.473, 8.621, 24.082], [7.978, 9.012, 18.784], [5.972, 1.932, 22.556], [9.473, 8.62, 24.082], [6.046, 1.733, 20.468], [2.919, 9.828, 19.507], [4.221, 5.767, 22.075], [0.71, 7.93, 19.692], [7.723, 11.018, 22.07], [5.098, 4.893, 20.188], [4.221, 11.017, 22.073], [9.902, 10.516, 14.516], [2.471, 11.062, 24.03], [2.473, 1.932, 22.557], [0.724, 8.295, 22.267], [9.473, 1.932, 22.555], [5.973, 3.371, 24.081], [5.973, 5.813, 24.032], [2.502, 7.47, 20.461], [9.466, 7.126, 20.327], [7.723, 4.517, 23.657], [4.224, 3.045, 22.267], [4.17, 11.369, 17.757], [4.223, 8.294, 22.27], [7.721, 5.768, 22.073], [2.47, 5.812, 24.033], [7.659, 7.009, 19.33], [9.474, 7.181, 22.558], [7.511, 10.713, 19.944], [7.738, 9.842, 15.88], [0.673, 3.034, 18.86], [0.624, 11.567, 19.971], [4.241, 11.528, 19.797], [9.473, 5.81, 24.03], [0.908, 8.482, 17.71], [0.909, 2.262, 16.734], [5.974, 11.063, 24.03], [2.21, 4.369, 18.784], [10.454, 6.391, 16.738], [4.223, 4.516, 23.658], [4.917, 5.491, 15.711], [9.56, 9.777, 17.164], [5.856, 7.07, 20.451], [7.003, 7.016, 15.003], [4.701, 9.46, 15.087], [8.632, 6.144, 17.679], [8.617, 8.604, 13.902], [3.857, 1.161, 13.59], [7.854, 1.128, 11.523], [1.491, 10.748, 13.633], [4.719, 3.109, 16.451], [4.909, 7.296, 14.131], [9.75, 7.975, 15.84], [2.464, 3.705, 17.003], [6.069, 9.764, 17.2], [8.826, 3.836, 14.334], [7.373, 11.56, 18.225], [8.504, 3.279, 18.373], [8.247, 1.643, 14.788], [5.816, 1.294, 15.444]]}, "notes_on_the_results": {"known_limit": "Where our DFT code holds a lanthanide's 4f shell in the core, it uses pslibrary's PAW files with an added f projector. That projector was set by agreement with VASP, so a repeat in VASP isn't wholly independent. "}, "run_times": ["melt and quench of 2 cells with the learned potential PET-MAD, 64 runs (164 atoms): 2,838 to 6,521 s each on 4 vCPUs (AMD EPYC, Intel Xeon).", "r²SCAN relaxation in our DFT code, 127 runs (164 atoms): 148 to 838 s each on 16 vCPUs (AMD EPYC, Intel Xeon).", "HSE06 single point in our DFT code, 4 runs (164 atoms): 502 to 893 s each on 16 vCPUs (AMD EPYC, Intel Xeon)."]}